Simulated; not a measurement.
{"formula": "Rb2Ca2SbP", "space_group": "P4mm", "property": "spin–orbit splittings at the band edges", "method": {"name": "r²SCAN with spin–orbit coupling", "program": "dft", "known_error": "In our tests on 11 semiconductors with no atom heavier than tellurium, r²SCAN's split-off energies were typically 5% under the measured ones (in Carrier and Wei, arXiv:cond-mat/0403409), while its gaps are usually too narrow, and its spin splittings have had only one test against measurement (Sakano et al., arXiv:1205.3005)."}, "notes": ["The bands, and so the gap, were made self-consistent with spin–orbit coupling, with no atom moved.", "The remaining notes are on the crystal's structure and ground state.", "The gap in r²SCAN+rVV10 is typically 20 to 30% too narrow, by our tests.", "With spin–orbit coupling a gap in r²SCAN+rVV10 is usually too narrow, so it needn't be nearer the real one than the gap without."], "values": {"r²SCAN_gap_without_the_coupling_eV": 2.06, "r²SCAN_gap_with_the_coupling_eV": 1.91, "valence_top_at": "Z", "conduction_bottom_at": "Γ", "valence_spin_splitting_meV": 0, "valence_spin_splitting_coefficient_α_eV_Å": "under 0.05", "conduction_spin_splitting_meV": 0, "conduction_spin_splitting_coefficient_α_eV_Å": "under 0.05"}, "structure": {"cell": {"a": 5.176, "c": 8.119}, "sites": [["Rb", "1a", 0, 0, 0], ["Rb", "1b", 0.5, 0.5, 0.2595], ["Ca", "2c", 0.5, 0, 0.6512], ["Sb", "1a", 0, 0, 0.4366], ["P", "1b", 0.5, 0.5, 0.8152]], "relaxed_in": "r²SCAN+rVV10", "starting_structure": "a calculated one from the Open Quantum Materials Database"}, "ground_state": {"method": "r²SCAN+rVV10", "program": "dft", "energy_above_hull_meV_per_atom": 18, "magnetic_order": "none"}, "notes_on_the_results": {"notes": ["Without the coupling, neither edge is a threefold level that lies clear of the other bands, so no split-off energy is given.", "Spins at the valence edge: the band's two branches lie within 1 meV of each other. Near Z they have no splitting that is linear in k, or one with a coefficient under 0.05 eV Å. The fit gives about 0.009, which is too small to be resolved here.", "Spins at the conduction edge: the band's two branches lie within 1 meV of each other. Near Γ they have no splitting that is linear in k, or one with a coefficient under 0.05 eV Å. The fit gives about 0.028, which is too small to be resolved here."]}, "run_times": {"this_property": ["r²SCAN single point, 2 runs (6 atoms): 8 s (75 k-points) and 11 s (245 k-points) on 4 vCPUs (Intel Xeon).", "r²SCAN single point with band energies, 4 runs (6 atoms, 75 k-points): from 6 s (bands at 7 k-points) to 15 s (bands at 40 k-points) on 4 vCPUs, summing to 40 s.", "r²SCAN+SOC single point with band energies (6 atoms, 75 k-points, with a search for the band edges over many further k-points): 19 s on 16 vCPUs (Intel Xeon).", "Together these used 9.0 vCPU-minutes."]}}